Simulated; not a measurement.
{"property": "core-level binding energies and their shifts (XPS)", "surface": "bare C54-TiSi₂(001)", "species": "SiMe3Cl (chlorotrimethylsilane), after a reaction on the surface. It is split into C3H9Si (bonded to the surface's Si and Ti) and Cl (bonded to the surface's Ti). Within the adsorbate 1 Si–Cl bond opened.", "structure_from": "r²SCAN+rVV10 in our DFT code relaxed it, after a search with a learned potential. That search was for the whole adsorbate and met this product on the way, so other products may lie lower, and the barrier to it wasn't calculated. In that functional it lies at -1.80 eV from the clean slab and the free adsorbate.", "series": ["Core levels of the products of the adsorption of trimethylsilyl compounds, Me3SiX, on bare C54-TiSi₂(001), changing the group X", "Core levels of the products of the adsorption of the methylchlorosilanes on bare C54-TiSi₂(001), changing the number of Cl", "Core levels of the products of the adsorption of SiMe3Cl on bare silicides and aluminides, changing the compound"], "slab": "The slab was cut from the bulk crystal, with 4 atomic layers. The lowest 2 are held at the bulk's places. Here its cell has 32 Ti, 65 Si, 3 C, 9 H and Cl in all, on 1.57 nm², which makes 0.64 of the added species per nm². This four-layer slab takes a slight (2×1) distortion, which is calculated and not a measured one. The clean face is metastable, as a rearranged form of a slab of 96 atoms lies about 1.1 eV lower in r²SCAN+rVV10.", "definition": "A binding energy is the energy that takes one electron out of that atom's core shell, with the other electrons relaxed and the nuclei held, as in the main line of an X-ray photoelectron spectrum (XPS). It counts from the Fermi level. For a shift from a gas, the clean face's work function is added. A shift is this line less the other, so that a positive one is a higher binding energy. Its initial-state part is the change in the depth of the shell's Kohn–Sham level without a hole, and its final-state part is the rest, which is negative where the hole is better screened. Satellites, multiplets and vibrations are left out.", "method": "Plane-wave PAW DFT in VASP 6.6.1, in r²SCAN, RPBE and PBEsol, all on that one structure, with a cutoff of 450 eV, real-space projectors, Gaussian smearing of 0.15 eV, a Γ-centred 3×3 mesh, and the Coulomb kernel cut off across the vacuum. The PAW files are Ti_sv, Si_GW, C, H and Cl_GW. Each energy is the difference of two self-consistent total energies, with and without the hole (ΔSCF). The hole is spherical and has no spin, and the rest of the core is frozen. The runs have no spin. The electron goes to the Fermi level. Our own classical correction, for a charge and its mirror image with the calculated dipole, takes out the repulsion of the hole's periodic images. Charges are Bader's, from critic2, and count the hole's own. They're only a rough guide to a shift, since a hole makes its atom's basin swell, and the border between two atoms of one element moves easily. So a species' gain of Bader electrons overstates what the hole draws from the slab, most of all where its atom is bonded to the surface. A bond here is a distance within about 0.4 Å of the sum of two covalent radii. For H that is 0.3 Å, so a line's fragment may be named without an H that bridges to the surface.", "scale": "The calculation gives only differences, so each functional is made to match one measured line of each element, which no shift depends on: Si 2p3/2 at 107.1 eV in SiH4 gas (our estimate from the 107.3 eV that Ozaki et al., 2016 give for Si 2p, which we take for the doublet's centre); Cl 2p3/2 at 207.39 eV in HCl gas (as given by Beach, 1985); C 1s at 290.84 eV in CH4 gas (as given by Wang and Chong, 2025); Ti 2p3/2 at 453.8 eV from the Fermi level in titanium (as given by the X-Ray Data Booklet).", "known_errors": "Our lab check was on faces of metals, clean and with atoms or small molecules. r²SCAN missed 19 measured shifts of the substrate's own top atoms by 0.07 eV on average, or 20% of their mean size (RPBE by 0.06 eV and PBEsol by 0.06 eV), and by 0.1 at most, and had the right sign in 15 of the 15 of 0.2 eV or more. It missed 34 binding energies by 0.20 eV on average, or 0.05% (RPBE by 0.26 eV and PBEsol by 0.27 eV), and by 0.7 at most. In a change of those from one species or surface to another it missed by 0.29 eV, or 23% of the changes' mean size. That met our own marks. It had no case like this one, with such a species on this sort of substrate, so these values' errors may be larger. The scale of Ti is set in a metallic crystal, and carries over to other materials less well. On such scales r²SCAN's binding energies of gases were off from measurements by -0.1 to +0.1 eV for Sn, -1.2 to -0.3 eV for Ti, -1.1 to -0.3 eV for Cr, +0.3 to +0.4 eV for Fe and +0.2 to +0.9 eV for Co (at most 0.3%), and no other element was tested. A distance between such a line and another element's has that error too, and shifts between like compounds should be surer. On the molecules by which we chose the PAW files, r²SCAN's shifts differed on average from those of all-electron PySCF, whose whole core relaxes, by 0.18 eV for Si (7%; 6 molecules; 0.11 eV in the final-state part alone), 0.09 eV for Cl (3%; 7 molecules; 0.03 eV in the final-state part alone), 0.05 eV for C (1%; 10 molecules; 0.03 eV in the final-state part alone) and 0.09 eV for Ti (3%; 3 molecules; 0.10 eV in the final-state part alone). In tests on Al, Cu or Ru, a line moved by 0.02 eV on average and 0.07 at most with the holes twice as far apart, at the same coverage (6 holes, in PBEsol); by 0.01 eV on average and 0.02 at most with a finer k-mesh (6 holes, in PBEsol); by 0.04 eV on average and 0.14 at most with a cutoff of 600 eV and exact projectors (6 holes, in r²SCAN). At the top of a tall species the holes' distance moved one by 0.11 eV. No thicker slab of a metal was tested. No shift of a surface species from a free molecule was checked against measurements, and such a one also has the error of the face's vacuum level. The lines are for this coverage, and include the field of the species in the other cells. In three PBEsol tests outside metals, a quarter of the coverage moved a line by 0.14 to 0.37 eV, or 14 to 27% of the species' change to the vacuum level. A line also depends on its structure: bonds 0.02 Å shorter moved one molecule's Hf 4f by 0.22 eV.", "substrate": {"about": "Its own lines are of a hole in a supercell of 108 atoms of the bulk crystal, at the slab's calculated lattice. The scales' crystals have lattices of their own, so even a pure metal's line can differ a little from the one that sets its scale.", "binding_energy_eV": {"Ti 2p3/2": {"r²SCAN": 453.35, "RPBE": 453.39, "PBEsol": 453.36}, "Si 2p3/2": {"r²SCAN": 98.97, "RPBE": 99.08, "PBEsol": 99.16}}, "clean_face's_work_function_eV": {"r²SCAN": 3.76, "RPBE": 3.66, "PBEsol": 3.84}, "work_function_with_the_species_in_r²SCAN_eV": 3.77}, "lines": [{"line": "Si 2p3/2", "atom": "Si1", "which_is": "Si in C3H9Si, bonded to 3 C, and to Si of the surface", "atoms_like_it_with_itself": 1, "bond_lengths_ang": {"C": [1.88, 1.88, 1.9], "surface Si": [2.36]}, "height_over_the_clean_face's_outermost_heavy_atom_ang": 2.4, "binding_energy_eV": {"r²SCAN": 100.08, "RPBE": 100.07, "PBEsol": 100.11}, "shifts": [{"from": "the substrate's own line", "eV": {"r²SCAN": 1.1, "RPBE": 1.0, "PBEsol": 0.95}, "initial-state_part_in_r²SCAN_eV": 0.14, "final-state_part_in_r²SCAN_eV": 0.96}, {"from": "free SiMe3Cl's Si bonded to 3 C and Cl", "eV": {"r²SCAN": -3.08, "RPBE": -3.07, "PBEsol": -2.94}, "initial-state_part_in_r²SCAN_eV": -0.5, "final-state_part_in_r²SCAN_eV": -2.58}], "in_r²SCAN": {"bader_charge_without_and_with_the_hole_e": [2.05, 0.98], "species'_gain_of_bader_electrons_with_the_hole": 0.99, "correction_for_the_hole's_images_already_included_eV": -0.02}}, {"line": "Cl 2p3/2", "atom": "Cl2", "which_is": "Cl, bonded to Ti of the surface", "atoms_like_it_with_itself": 1, "bond_lengths_ang": {"surface Ti": [2.28]}, "height_over_the_clean_face's_outermost_heavy_atom_ang": 2.4, "binding_energy_eV": {"r²SCAN": 198.16, "RPBE": 198.17, "PBEsol": 198.21}, "shifts": [{"from": "free SiMe3Cl's Cl bonded to Si", "eV": {"r²SCAN": -3.4, "RPBE": -3.43, "PBEsol": -3.27}, "initial-state_part_in_r²SCAN_eV": -0.6, "final-state_part_in_r²SCAN_eV": -2.8}], "in_r²SCAN": {"bader_charge_without_and_with_the_hole_e": [-0.66, -0.02], "species'_gain_of_bader_electrons_with_the_hole": 0.44, "correction_for_the_hole's_images_already_included_eV": -0.02}}, {"line": "C 1s", "atom": "C3", "which_is": "C in C3H9Si, bonded to 3 H and Si, and to Ti of the surface", "atoms_like_it_with_itself": 1, "bond_lengths_ang": {"H": [1.09, 1.1, 1.1], "Si": [1.9], "surface Ti": [2.65]}, "height_over_the_clean_face's_outermost_heavy_atom_ang": 2.6, "binding_energy_eV": {"r²SCAN": 284.58, "RPBE": 284.55, "PBEsol": 284.56}, "shifts": [{"from": "free SiMe3Cl's C bonded to 3 H and Si", "eV": {"r²SCAN": -1.8, "RPBE": -1.9, "PBEsol": -1.8}, "initial-state_part_in_r²SCAN_eV": 0.66, "final-state_part_in_r²SCAN_eV": -2.46}], "in_r²SCAN": {"bader_charge_without_and_with_the_hole_e": [-0.77, -1.45], "species'_gain_of_bader_electrons_with_the_hole": 0.68, "correction_for_the_hole's_images_already_included_eV": -0.03}}, {"line": "C 1s", "atom": "C4", "which_is": "C in C3H9Si, bonded to 3 H and Si", "atoms_like_it_with_itself": 2, "bond_lengths_ang": {"H": [1.09, 1.09, 1.09], "Si": [1.88]}, "height_over_the_clean_face's_outermost_heavy_atom_ang": 3.3, "binding_energy_eV": {"r²SCAN": 284.42, "RPBE": 284.42, "PBEsol": 284.4}, "shifts": [{"from": "free SiMe3Cl's C bonded to 3 H and Si", "eV": {"r²SCAN": -1.97, "RPBE": -2.03, "PBEsol": -1.95}, "initial-state_part_in_r²SCAN_eV": 0.07, "final-state_part_in_r²SCAN_eV": -2.04}], "in_r²SCAN": {"bader_charge_without_and_with_the_hole_e": [-0.77, -1.41], "species'_gain_of_bader_electrons_with_the_hole": 0.69, "range_of_the_like_atoms'_initial-state_shifts_from_this_one_eV": [0.0, 0.09], "correction_for_the_hole's_images_already_included_eV": -0.06}}, {"line": "Ti 2p3/2", "atom": "Ti5", "which_is": "surface Ti bonded to 8 Si, and to C of the species", "atoms_like_it_with_itself": 1, "bond_lengths_ang": {"Si": "2.58 to 2.96", "species C": [2.65]}, "height_over_the_clean_face's_outermost_heavy_atom_ang": 0.0, "binding_energy_eV": {"r²SCAN": 453.94, "RPBE": 453.93, "PBEsol": 453.9}, "shifts": [{"from": "the substrate's own line", "eV": {"r²SCAN": 0.59, "RPBE": 0.53, "PBEsol": 0.54}, "initial-state_part_in_r²SCAN_eV": 1.0, "final-state_part_in_r²SCAN_eV": -0.41}], "in_r²SCAN": {"bader_charge_without_and_with_the_hole_e": [1.27, 0.87], "correction_for_the_hole's_images_already_included_eV": 0.0}}, {"line": "Si 2p3/2", "atom": "Si6", "which_is": "surface Si bonded to Si and 4 Ti, and to Si of the species", "atoms_like_it_with_itself": 1, "bond_lengths_ang": {"Si": [2.56], "Ti": [2.65, 2.75, 2.82, 2.88], "species Si": [2.36]}, "height_over_the_clean_face's_outermost_heavy_atom_ang": 0.2, "binding_energy_eV": {"r²SCAN": 99.14, "RPBE": 99.25, "PBEsol": 99.34}, "shifts": [{"from": "the substrate's own line", "eV": {"r²SCAN": 0.16, "RPBE": 0.17, "PBEsol": 0.18}, "initial-state_part_in_r²SCAN_eV": 0.21, "final-state_part_in_r²SCAN_eV": -0.05}], "in_r²SCAN": {"bader_charge_without_and_with_the_hole_e": [-0.48, -1.27], "correction_for_the_hole's_images_already_included_eV": 0.0}}, {"line": "Ti 2p3/2", "atom": "Ti7", "which_is": "surface Ti bonded to 8 Si, and to Cl of the species", "atoms_like_it_with_itself": 1, "bond_lengths_ang": {"Si": "2.64 to 2.94", "species Cl": [2.28]}, "height_over_the_clean_face's_outermost_heavy_atom_ang": 0.1, "binding_energy_eV": {"r²SCAN": 454.29, "RPBE": 454.26, "PBEsol": 454.23}, "shifts": [{"from": "the substrate's own line", "eV": {"r²SCAN": 0.94, "RPBE": 0.87, "PBEsol": 0.87}, "initial-state_part_in_r²SCAN_eV": 1.26, "final-state_part_in_r²SCAN_eV": -0.32}], "in_r²SCAN": {"bader_charge_without_and_with_the_hole_e": [1.39, 0.98], "correction_for_the_hole's_images_already_included_eV": 0.0}}], "agreement_of_the_functionals": {"shifts_whose_sign_they_agree_on": 8, "shifts_whose_sign_they_disagree_on": 0, "their_mean_span": "0.10 eV, or 6% of the shifts' mean size"}, "clean_face's_top_atoms'_binding_energies_in_r²SCAN_eV": ["Si bonded to 2 Si and 4 Ti, 0.1 Å deep: 99.04", "Ti bonded to 8 Si, 0.1 Å deep: 453.74", "Ti bonded to 10 Si, 2.2 Å deep: 453.35", "Ti bonded to 10 Si, 2.1 Å deep: 453.68", "Si bonded to 2 Si and 5 Ti, 2.2 Å deep: 99.11"], "structure": {"about": "In Å, with z along the outward normal. The atoms with lines are numbered, and the rest of the species and the slab's nearest atoms follow.", "cell_ang": [[12.547, 0.0, 0.0], [-1.763, 12.492, 0.0], [0.0, 0.0, 21.0]], "atoms": ["Si1 0.00 0.00 0.00", "Cl2 5.24 -1.59 -0.04", "C3 1.35 1.33 0.19", "C4 0.61 -1.55 0.87", "Ti5 1.71 1.59 -2.42", "Si6 -0.22 -0.55 -2.28", "Ti7 5.25 -1.60 -2.32", "C -1.57 0.60 0.84", "H -1.91 1.56 0.44", "H -2.38 -0.12 0.72", "H -1.41 0.72 1.92", "H 0.72 -1.37 1.94", "H -0.10 -2.37 0.74", "H 1.58 -1.87 0.48", "H 2.33 1.00 -0.20", "H 1.07 2.31 -0.23", "H 1.55 1.53 1.25", "Si -1.99 -2.39 -2.48", "Si 1.18 2.86 -4.61", "Si 2.14 0.26 -4.62", "Si 5.71 -2.90 -4.57", "Si 0.85 4.08 -2.52", "Ti -0.60 0.77 -4.55", "Si 2.38 -0.97 -2.55", "Si 4.77 -0.28 -4.60", "Si 4.37 0.92 -2.52", "Si 0.27 -1.79 -4.63", "Ti 0.70 -3.13 -2.56", "Si 3.41 3.78 -2.53", "Si 3.51 -3.76 -2.56", "Ti -2.96 0.04 -2.55", "Si 6.15 -4.27 -2.45", "Si 8.01 -2.31 -2.52", "Si 6.91 0.73 -2.55", "Si -1.19 2.19 -2.57", "Ti 3.89 2.35 -4.61", "Ti 7.48 -0.78 -4.54", "Si -2.38 -1.30 -4.63", "Ti 2.98 -2.34 -4.60"]}, "run_times": ["the ground state of a slab in VASP, in PBEsol and then RPBE and then r²SCAN (110 atoms): 2,056 s on 16 vCPUs (AMD EPYC).", "a core hole of a slab in VASP, in PBEsol and then RPBE and then r²SCAN, 7 runs (110 atoms): 2,696 to 5,319 s each on 16 vCPUs (AMD EPYC, Intel Xeon)."]}